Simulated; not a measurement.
{"formula": "CePtGe", "space_group": "Pmmn", "property": "band gap", "method": {"name": "HSE06, without phonons or spin–orbit coupling", "program": "dft", "known_error": "In our tests HSE06 closed several narrow gaps, of up to 0.3 eV, and an optical one of 0.75 eV. A zero can also be false where the real crystal has a lower symmetry."}, "notes": ["The remaining notes are on the crystal's structure and ground state.", "r²SCAN leaves the 4f electron of trivalent Ce at the Fermi level, which can make an insulator a metal. A partly filled 4f shell has several states in r²SCAN, and a calculation can end in one that is up to 0.1 eV per atom above the lowest.", "r²SCAN can give a metal moments that are too large, or that the real one lacks, and can choose the wrong order."], "caution": "Some of these results are doubtful; see the notes after them.", "structure": {"origin_choice": 2, "cell": {"a": 4.465, "b": 14.747, "c": 7.606}, "sites": [["Ce", "2a", 0.25, 0.25, 0.2031], ["Ce", "2b", 0.25, 0.75, 0.2124], ["Ce", "4e", 0.25, 0.0034, 0.2841], ["Pt", "4e", 0.25, 0.1378, 0.5755], ["Pt", "4e", 0.25, 0.6041, 0.9183], ["Ge", "4e", 0.25, 0.1036, 0.9095], ["Ge", "4e", 0.25, 0.6555, 0.5888]], "relaxed_in": "r²SCAN", "starting_structure": "a calculated one from the Materials Project"}, "values": {"band_gap_eV": 0.0}, "ground_state": {"method": "r²SCAN", "program": "dft", "energy_above_hull_meV_per_atom": 0, "band_gap_eV": 0.0, "band_gap_with_spin_orbit_eV": 0.0, "magnetic_order": "ferrimagnetic", "kind_of_order_is_decided_in_this_method": false}, "notes_on_the_results": {"notes": ["Neither spin has a gap at the Fermi level in HSE06.", "The moments change markedly in HSE06: one on Ce is 0.94 μB and has turned over, against 0.75 μB in r²SCAN.", "The remaining notes are on the crystal's structure and ground state.", "The magnetic order is undecided, since the lowest states are too close to rank with confidence.", "In its magnetic order, a distortion shifts atoms by up to 0.06 Å, which is averaged out in the structure that is given."]}, "run_times": {"this_property": ["HSE06 single point with band energies, with its SCF unconverged (24 atoms, 30 k-points, bands at 12 k-points, spin-polarised): 4.7 min on 32 vCPUs (AMD EPYC).", "HSE06 single point with band energies, 2 runs (24 atoms, 30 k-points, bands at 12 k-points, spin-polarised): 51 min to 5.2 h each on 32 vCPUs (AMD EPYC).", "PBEsol+U single point, with its SCF unconverged (24 atoms, 6 k-points, spin-polarised): 5.2 min on 4 vCPUs (AMD EPYC).", "PBEsol+U single point, 2 runs (24 atoms, 6 k-points, spin-polarised): 94 s to 21 min each on 4 vCPUs (AMD EPYC).", "PBEsol+U search for the lowest filling of the orbitals (24 atoms, 6 k-points, spin-polarised, light settings): 3.7 min on 4 vCPUs (AMD EPYC).", "Together these used 198 vCPU-hours."]}}